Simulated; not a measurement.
{"formula": "Te2O3F2", "space_group": "P-1", "property": "point defect", "of": {"defect": "Cl on O's site", "site": ["O", "2i", 0.0104, 0.8726, 0.7044]}, "method": {"name": "r²SCAN+rVV10 supercell at one k-point, searched from several starting structures in PBEsol, corrected for its size, and set against HSE06's band edges", "program": "VASP 6.6.1, with our DFT code for the band edges and the permittivity, and pydefect 0.10.1 for the correction", "known_error": "Twenty donors' levels were 0.15 eV from measured ones on average, but the seven deeper than 0.1 eV were 0.4 off and the worst 1.4; formation energies were 0.5 eV off for Schottky and Frenkel pairs, nearly all in halides, and a like calculation of neutral oxygen vacancies was 0.8 eV off."}, "notes": ["Charges from +1 to −1 were calculated, in a supercell of 70 atoms whose images lie 9.9 Å apart. There, at one mean-value k-point, away from Γ, VASP relaxed 13 defect structures with PBEsol, and then, with r²SCAN+rVV10, the best at each charge that the defect held. A relaxation stops, often at its first step in the second functional, once it is predicted to gain under 4 meV more in the first or 8 meV in the second, and that gain is counted. One that runs out of steps may have up to 50 meV left. The size correction (after Kumagai and Oba) uses a static permittivity of 8 to 21 by axis. Of three sites it is on the one that is lowest at a charge of +1, by 0.36 and 0.81 eV in PBEsol. Its other charges were started only there, and on another site its levels may differ.", "The remaining notes are on the crystal's structure and ground state.", "The gap in r²SCAN+rVV10 is typically 20 to 30% too narrow, by our tests."], "caution": "Some of these results are doubtful; see the notes after them.", "values": {"host_band_gap_eV": 4.66, "stable_charges": [1], "further_charges_may_be_stable": true, "transition_levels": [], "formation_energy_with_fermi_level_at_valence_band_top_eV": {"+1": -1.16}, "formation_energy_with_fermi_level_in_mid_gap_eV": 1.17, "growth_for_these_energies": {"favours_the_defect": "most", "chemical_potentials_from_elements_at_0_K_eV": {"Cl": -1.2, "O": -1.75}, "in_equilibrium_with": ["Cl₂ gas at 1000 K and 1 bar", "elemental Te", "solid TeOF₂ from the Materials Project"]}}, "structure": {"cell": {"a": 5.073, "b": 6.225, "c": 6.821, "alpha": 98.32, "beta": 110.6, "gamma": 92.58}, "sites": [["Te", "2i", 0.1189, 0.4026, 0.2151], ["Te", "2i", 0.364, 0.0279, 0.7552], ["O", "2i", 0.0104, 0.8726, 0.7044], ["O", "2i", 0.14, 0.6838, 0.0665], ["O", "2i", 0.3874, 0.1504, 0.0699], ["F", "2i", 0.1762, 0.4606, 0.708], ["F", "2i", 0.3897, 0.8019, 0.5224]], "relaxed_in": "r²SCAN+rVV10", "starting_structure": "a calculated one from the Materials Project"}, "ground_state": {"method": "r²SCAN+rVV10", "program": "our DFT code", "energy_above_hull_meV_per_atom": 0, "magnetic_order": "none"}, "notes_on_the_results": {"notes": ["Aligned by the mean electrostatic potential, HSE06's valence-band top lies 0.54 eV below r²SCAN+rVV10's, and its conduction-band bottom 0.32 eV above r²SCAN+rVV10's, whose gap is 3.80 eV with the supercell's settings. These values leave out spin–orbit coupling, which narrows the ground state's gap by 0.06 eV. Unless it is said below, a deep level stays put while those edges move, so its depth changes by that edge's shift.", "At a charge of +1, it has 3 Te at 2.50 to 3.04 Å, 3 F at 2.87 Å and 2 O at 2.95 to 3.00 Å, where O had 3 Te at 1.89 to 3.21 Å, 2 F at 2.65 to 2.93 Å and 2 O at 2.82 to 2.95 Å, and lies 0.4 Å off the site. At a charge of −1, it has 2 Te at 2.43 to 2.93 Å, 3 F at 2.92 Å and 1 O at 2.95 Å, where O had 2 Te at 1.89 to 2.02 Å, 3 F at 2.65 to 3.11 Å and 1 O at 2.95 Å, and lies 0.3 Å off the site, and one Te atom has moved 1.0 Å away from the defect's site.", "The following capture's numbers are only for information, and aren't settled, since the energy of one of its two charges isn't. At a charge of −1 the defect can capture a hole from the valence-band top, which frees 3.40 eV. The atoms then move, by 9.2 amu^½ Å in mass-weighted distance, and give 1.53 eV to phonons, so the emission peaks at 1.87 eV. Of that relaxation, 0.27 eV is the correction for the cell's size, mostly for the ions' polarisation beyond it. The motion and its forces are only those within the cell. By the forces that set off that motion, the phonons' mean energy is 39 meV, and so the Huang–Rhys factor is 40. That makes the band 0.57 eV wide at half its height in the cold, and 0.72 eV at 300 K. The two states' parabolas cross 0.57 eV up, which is the classical barrier to capture without light. Any error in HSE06's gap passes into these energies. This capture is at the level (0/−1), 3.40 eV above the valence-band top and 1.26 eV below the conduction-band bottom. That isn't among the levels above, since the state at a charge of 0 misses being stable by 0.10 eV where it comes nearest. In that state, with one unpaired electron and 63% of the atoms' spin on one Te, it has 2 Te at 2.47 to 2.77 Å, 3 F at 2.86 to 2.94 Å and 2 O at 2.97 to 3.00 Å, where O had 2 Te at 1.89 to 2.02 Å, 3 F at 2.65 to 3.11 Å and 2 O at 2.77 to 2.95 Å, and lies 0.3 Å off the site, and one Te atom has moved 0.8 Å away from the defect's site.", "At a charge of −1, but for the move of the conduction-band bottom to HSE06's, electrons are bound hardly more deeply than in the perfect crystal, if at all, and may lie on the host. So that charge isn't counted. Whether a charge more negative than +1 is stable isn't known, since that turns on an energy that this method can't give.", "These numbers aren't settled, and are only for information. With the Fermi level at the valence-band top, the formation energy came out at 2.43 eV at a charge of 0 and 5.83 eV at −1. Counted from the valence-band top, the runs put the level (+1/−1) at 3.49 eV.", "Cl₂, F₂ and O₂ are taken as no richer than at 1000 K and 1 bar, and all else is at 0 K. With the Fermi level less than 1.16 eV above the valence-band top its energy is below zero, so it would form until it had pushed the Fermi level back.", "Only the nearest neighbours are listed, so longer bonds may be left out. HSE06 often makes so wide a gap too narrow, by a few tenths of an eV or, in the widest, by over 2 eV, so levels may lie further from one edge or both than is given, and one just inside the true gap may be missed. The edges' error also passes into the formation energies of charged states, and of those with a shallow or localised carrier."]}, "run_times": {"this_property": ["Our DFT code, r²SCAN single point (14 atoms, 48 k-points): 10 s on 4 vCPUs (AMD EPYC).", "Our DFT code, r²SCAN single point (14 atoms, 210 k-points): 9 s on 16 vCPUs (AMD EPYC).", "Our DFT code, r²SCAN single point with band energies, 2 runs (14 atoms): 8 s (112 k-points, bands at 4 k-points) and 11 s (48 k-points, bands at 179 k-points) on 16 vCPUs (AMD EPYC).", "Our DFT code, r²SCAN single point with band energies, 2 runs (14 atoms, 48 k-points): 11 s (bands at 15 k-points) and 12 s (bands at 38 k-points) on 4 vCPUs (AMD EPYC).", "Our DFT code, HSE06 single point with band energies (14 atoms, 36 k-points, bands at 6 k-points): 83 s on 16 vCPUs (AMD EPYC).", "Our DFT code, r²SCAN DFPT Γ-point phonons, permittivity and Born charges with their ground state (14 atoms, 48 k-points, further k-points of its own for the field's response): 34 s on 16 vCPUs (AMD EPYC).", "pydefect, finite-size charge corrections, 13 runs: 2 to 3 s each on 4 vCPUs, summing to 29 s.", "Its runs, timed or not, include those on the perfect crystal, and any on an element, but not those behind its hull of competing phases."]}}